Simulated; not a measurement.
{"formula": "BaBi2F8", "space_group": "C2/m", "property": "relaxed structure and formation energy", "method": {"name": "r²SCAN", "program": "dft", "known_error": "On oxides and halides in our tests, it missed measured formation enthalpies by 0.07 eV per atom and volumes by 1% on average. Its competing phases and elements may have used one too. Put on one zero, their energies agreed within 0.13 meV per atom in nine of ten, but about one magnetic run in fifty ended in another state."}, "notes": ["A learned potential took the relaxation's first steps, and DFT finished it. No distortion of lower symmetry was looked for, except any that an order of spins or orbitals brings, so the crystal may be unstable against one.", "The values with spin–orbit coupling rest on a further run, with no atom moved. All the others leave it out. In our tests on four compounds of Pb, formation energies lay 0.12 eV per atom below measured enthalpies on average without the coupling, and 0.03 below with it.", "The hull is built from a list of measured and predicted phases of these elements, in the same method. Most of those were relaxed by a learned potential and then loosely by DFT, which in a few left the potential's cell as it was.", "Without spin–orbit coupling, which lowers free atoms of Tl, Pb, Bi and Po, the cohesive energy is too high.", "A label such as F1 counts that element's sites, in the structure's order.", "The formation energy is relative to bcc Ba, rhombohedral Bi and F₂ molecules.", "Our list of phases has no other structure of this formula, so none was compared.", "Without spin–orbit coupling, the gap in r²SCAN of a compound of Pb, Bi or Po can be far wider than the real one, as it is in PbTe and Bi₂Te₃.", "With spin–orbit coupling a gap in r²SCAN is usually too narrow, so it needn't be nearer the real one than the gap without."], "caution": "Some of these results are doubtful; see the notes after them.", "values": {"formation_energy_eV_per_atom": -3.063, "energy_above_hull_meV_per_atom": 4, "cohesive_energy_eV_per_atom": 4.3, "band_gap_eV": 4.87, "gap_is_direct": false, "least_direct_gap_eV": 4.96, "density_g_per_cm3": 7.04, "volume_Å3_per_atom": 15.17, "magnetic_order": "none", "formation_energy_with_spin_orbit_eV_per_atom": -2.95, "band_gap_with_spin_orbit_eV": 4.12, "least_direct_gap_with_spin_orbit_eV": 4.14, "dimensions_of_bonding": 3, "is_polar": false, "nearest_neighbours_Å": {"Bi–F": 2.32, "Ba–F": 2.71}, "neighbours": {"Ba": "12 F at 2.71 to 2.97 Å [BaF₁₂ cuboctahedron]", "Bi": "8 F at 2.32 to 2.41 Å", "F1": "2 Bi at 2.32 Å (141° apart) and 1 Ba at 2.71 Å", "F2": "2 Bi at 2.36 Å (108° apart) and 1 Ba at 2.73 Å", "F3": "2 Bi at 2.37 and 2.41 Å (111° apart) and 2 Ba at 2.92 and 2.97 Å"}, "shortest_distances_of_other_pairs_Å": {"Bi–Bi": 3.81}, "lowest_mixture_of_other_formulas": [{"formula": "Ba4Bi3F17", "space_group": "P1", "share_of_atoms": 0.545, "formation_energy_eV_per_atom": -3.446, "structure_is_from": "the Materials Project"}, {"formula": "BiF3", "space_group": "Pnma", "share_of_atoms": 0.455, "formation_energy_eV_per_atom": -2.612, "structure_is_from": "the Materials Project"}], "energy_above_that_mixture_meV_per_atom": 4}, "structure": {"cell": {"a": 7.189, "b": 10.806, "c": 4.374, "beta": 100.86}, "sites": [["Ba", "2a", 0, 0, 0], ["Bi", "4h", 0, 0.3235, 0.5], ["F", "4g", 0, 0.2511, 0], ["F", "4i", 0.3826, 0, 0.2082], ["F", "8j", 0.1857, 0.1365, 0.5649]], "relaxed_in": "r²SCAN", "before_relaxation": {"source": "a calculated one, made by putting other elements into a structure from the Materials Project or the Crystallography Open Database and relaxing it with the learned potential PET-OMat", "space_group": "C2/m", "cell": {"a": 7.261, "b": 10.922, "c": 4.441, "beta": 99.9}, "sites": [["Ba", "2a", 0, 0, 0], ["Bi", "4h", 0, 0.3236, 0.5], ["F", "4g", 0, 0.2532, 0], ["F", "4i", 0.3839, 0, 0.2157], ["F", "8j", 0.1855, 0.1378, 0.5661]]}}, "notes_on_the_results": {"notes": ["In a separate calculation of its elastic constants at 0 K, a strain lowered the structure's energy, so it came out mechanically unstable. These values are for it undistorted.", "The relaxed crystal is itself among the listed phases, one from OQMD.", "No moments survive from a start with parallel spins.", "The band gap is indirect, from a point near k = (0.39, 0, −0.53) to the zone-boundary point k = (0, 0, 0.5). The least direct gap lies at a point near k = (0.23, 0, −0.52). Here k is in the reciprocal axes of the conventional cell."]}, "run_times": {"relaxation_and_ground_state": ["r²SCAN single point, 3 runs (11 atoms): from 5 s (36 k-points) to 23 s (288 k-points) on 4 vCPUs (AMD EPYC), summing to 38 s.", "r²SCAN relaxation (11 atoms, 72 k-points, 5 steps): 10 s on 4 vCPUs (AMD EPYC).", "r²SCAN single point with band energies (11 atoms, 72 k-points, bands at 130 k-points): 8 s on 16 vCPUs (AMD EPYC).", "r²SCAN single point with band energies, 2 runs (11 atoms, 72 k-points): 9 s (bands at 25 k-points) and 10 s (bands at 49 k-points) on 4 vCPUs (AMD EPYC).", "r²SCAN+SOC single point with band energies, 2 runs (11 atoms, 36 k-points): 8 s (bands at 13 k-points) and 10 s (with a search for the band edges over many further k-points) on 16 vCPUs (AMD EPYC).", "Together these used 11 vCPU-minutes."]}}